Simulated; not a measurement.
{"formula": "Rb3Cd2Br3Cl4", "space_group": "Immm", "property": "relaxed structure and formation energy", "method": {"name": "r²SCAN+rVV10", "program": "dft"}, "notes": ["A learned potential took the relaxation's first steps, and DFT finished it. No distortion of lower symmetry was looked for, except any that an order of spins or orbitals brings, so the crystal may be unstable against one.", "The hull is built from a list of measured and predicted phases of these elements, in the same method. Most of those were relaxed by a learned potential and then loosely by DFT, which in a few left the potential's cell as it was.", "A label such as Rb1 counts that element's sites, in the structure's order.", "The formation energy is relative to bcc Rb, hcp Cd, solid Br₂ and Cl₂ molecules.", "Our list of phases has no other structure of this formula, so none was compared.", "The gap of a halide in r²SCAN+rVV10 is typically 25 to 35% too narrow, by our tests."], "values": {"formation_energy_eV_per_atom": -1.721, "energy_above_hull_meV_per_atom": 35, "cohesive_energy_eV_per_atom": 2.96, "band_gap_eV": 2.55, "gap_is_direct": false, "least_direct_gap_eV": 2.95, "density_g_per_cm3": 3.77, "volume_Å3_per_atom": 31.65, "magnetic_order": "none", "dimensions_of_bonding": 3, "is_polar": false, "nearest_neighbours_Å": {"Cd–Cl": 2.55, "Cd–Br": 2.72, "Rb–Cl": 3.2, "Rb–Br": 3.49}, "neighbours": {"Rb1": "8 Br (4 at 3.66 and 4 at 3.76 Å) and 4 Cl at 3.83 Å [RbBr₈Cl₄ cuboctahedron]", "Rb2": "7 Cl (1 at 3.20, 2 at 3.50 and 4 at 3.78 Å) and 2 Br at 3.49 Å", "Cd": "3 Cl (1 at 2.55 and 2 at 2.60 Å) and 3 Br (2 at 2.72 and 1 at 2.80 Å) [CdCl₃Br₃ octahedron, angles 85 to 95°]", "Br1 and Br2": "2 Cd at 2.72 to 2.80 Å (171 to 180° apart) and 4 Rb at 3.49 to 3.76 Å", "Cl1": "1 Cd at 2.55 Å and 5 Rb (1 at 3.20 and 4 at 3.78 Å)", "Cl2": "2 Cd at 2.60 Å (175° apart) and 4 Rb (2 at 3.50 and 2 at 3.83 Å)"}, "lowest_mixture_of_other_formulas": [{"formula": "RbCdBr3", "space_group": "Pnma", "share_of_atoms": 0.417, "formation_energy_eV_per_atom": -1.463, "structure_is_from": "the Materials Project"}, {"formula": "Rb4CdCl6", "space_group": "R-3c", "share_of_atoms": 0.306, "formation_energy_eV_per_atom": -2.092, "structure_is_from": "the Materials Project"}, {"formula": "RbCdCl3", "space_group": "Pnma", "share_of_atoms": 0.278, "formation_energy_eV_per_atom": -1.829, "structure_is_from": "the Materials Project"}], "energy_above_that_mixture_meV_per_atom": 35}, "structure": {"cell": {"a": 5.195, "b": 5.431, "c": 26.926}, "sites": [["Rb", "2a", 0, 0, 0], ["Rb", "4i", 0, 0, 0.1821], ["Cd", "4i", 0, 0, 0.396], ["Br", "2c", 0.5, 0.5, 0], ["Br", "4j", 0.5, 0, 0.0958], ["Cl", "4i", 0, 0, 0.3011], ["Cl", "4j", 0.5, 0, 0.3998]], "relaxed_in": "r²SCAN+rVV10", "before_relaxation": {"source": "a calculated one from the Alexandria database", "space_group": "Immm", "cell": {"a": 5.33, "b": 5.559, "c": 27.336}, "sites": [["Rb", "2a", 0, 0, 0], ["Rb", "4i", 0, 0, 0.1821], ["Cd", "4i", 0, 0, 0.3959], ["Br", "2c", 0.5, 0.5, 0], ["Br", "4j", 0.5, 0, 0.0956], ["Cl", "4i", 0, 0, 0.3016], ["Cl", "4j", 0.5, 0, 0.3982]]}}, "notes_on_the_results": {"notes": ["Through its 3 Br and 3 Cl, Cd shares corners with 5 Cd (Cd–Cl/Br–Cd 171 to 180°). That count leaves out Rb.", "No moments survive from a start with parallel spins.", "The band gap is indirect, from the zone-boundary point k = (0, 0.5, 0.5) to Γ. The least direct gap lies at Γ. Here k is in the reciprocal axes of the conventional cell."], "on_the_method": {"known_error": "On compounds with a large volume per atom in our tests, it missed measured formation enthalpies by 0.06 eV per atom and volumes by 1.7% on average. Its competing phases and elements may have used any of our builds. Put on one zero, their energies agreed within 0.13 meV per atom in nine of ten, but about one magnetic run in fifty ended in another state."}}, "run_times": {"relaxation_and_ground_state": ["The learned potential PET-MAD, first guess at the structure, which DFT may not use (12 atoms): 12 s on 4 vCPUs (AMD EPYC).", "r²SCAN+rVV10 single point, 2 runs (12 atoms): 15 s (25 k-points, spin-polarised) and 21 s (100 k-points) on 4 vCPUs (Intel Xeon).", "r²SCAN+rVV10 relaxation (12 atoms, 25 k-points, 5 steps): 18 s on 4 vCPUs (Intel Xeon).", "r²SCAN+rVV10 single point with band energies (12 atoms, 25 k-points, bands at 48 k-points): 18 s on 16 vCPUs (Intel Xeon).", "r²SCAN+rVV10 single point with band energies (12 atoms, 25 k-points, bands at 25 k-points): 14 s on 4 vCPUs (Intel Xeon).", "Together these used 10 vCPU-minutes."]}}